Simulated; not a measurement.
{"formula": "V4O5F7", "space_group": "P1", "property": "band gap and magnetic moments under pressure", "method": {"name": "r²SCAN+U (U = 1 eV on V), from cells of slightly less and more volume with the shape and atoms relaxed, at 0 K", "program": "dft", "known_error": "In our tests of r²SCAN on nine mostly stiff crystals without moments, the gap's dE/d ln V was on average 1.0 eV from the measured one and its dE/dP 7 meV per GPa, though a soft crystal's error per GPa can be many times that, and those tests say nothing of a magnet's slopes."}, "notes": ["The remaining notes are on the crystal's structure and ground state.", "In our tests on five chlorides and bromides, the gap in r²SCAN with a U was up to 1.5 eV too narrow. We have tested no fluoride, whose gap may be several eV too narrow.", "r²SCAN+U can choose the wrong magnetic order, or give one to a crystal that really has none.", "A U can give moments to a compound with one d electron that really has none, as it does the metal SrVO₃, and VO₂, whose ions really pair."], "caution": "Some of these results are doubtful; see the notes after them.", "structure": {"cell": {"a": 5.134, "b": 5.245, "c": 8.846, "alpha": 74.25, "beta": 89.66, "gamma": 60.5}, "sites": [["V", "1a", 0, 0, 0], ["V", "1a", 0.2282, 0.5279, 0.7519], ["V", "1a", 0.4728, 0.9776, 0.4967], ["V", "1a", 0.7546, 0.4784, 0.2655], ["O", "1a", 0.114, 0.2544, 0.3448], ["O", "1a", 0.1276, 0.2231, 0.9213], ["O", "1a", 0.1779, 0.7164, 0.8826], ["O", "1a", 0.3084, 0.7283, 0.6], ["O", "1a", 0.6545, 0.7648, 0.382], ["F", "1a", 0.2604, 0.2341, 0.6365], ["F", "1a", 0.3022, 0.728, 0.1813], ["F", "1a", 0.6243, 0.2568, 0.4342], ["F", "1a", 0.634, 0.218, 0.8379], ["F", "1a", 0.7499, 0.2347, 0.1354], ["F", "1a", 0.7907, 0.7448, 0.0862], ["F", "1a", 0.8054, 0.7314, 0.6788]], "relaxed_in": "r²SCAN+U (U = 1 eV on V)", "starting_structure": "a calculated one from the Materials Project"}, "values": {"gap_slope_with_pressure_meV_per_GPa": -20.1, "gap_slope_with_log_volume_eV": 0.57, "least_direct_gap_slope_with_log_volume_eV": 0.54, "log_moment_slope_with_log_volume": 0.14, "hydrostatic_bulk_modulus_GPa": 28.6}, "ground_state": {"method": "r²SCAN+U", "program": "dft", "energy_above_hull_meV_per_atom": 3, "band_gap_eV": 0.95, "magnetic_order": "ferromagnetic", "kind_of_order_is_decided_in_this_method": false}, "notes_on_the_results": {"notes": ["With 2% less and more volume (steps of 0.02 in ln V), and the shape and atoms relaxed, in the same magnetic order, the pressure changes by +0.59 and −0.55 GPa, which is a bulk modulus of 28.6 GPa. Each 1% of volume changes a by 0.52%, b by 0.16% and c by 0.46%, and the angles too.", "The r²SCAN+U gap changes by −11 meV when squeezed and by +12 meV when stretched, so dE/d ln V is 0.57 eV and dE/dP is −20.1 meV per GPa.", "The least direct gap changes by −10 meV when squeezed and by +11 meV when stretched, so its dE/d ln V is 0.54 eV and its dE/dP is −18.7 meV per GPa.", "The integral of the spin density's size, which is 0.28 μB per atom, changes by −0.29% when squeezed and by +0.28% when stretched, so d ln m/d ln V is 0.14. The net moment doesn't change.", "A slope of under 1 eV in the volume is within the method's error, so even its sign is unsure.", "The remaining notes are on the crystal's structure and ground state.", "The magnetic order is undecided, since the lowest states are too close to rank with confidence.", "The gap depends on the order: in r²SCAN+U and on the same k-points, another state, with opposed spins and no net moment, has a gap that is 0.10 eV wider."]}, "run_times": {"this_property": ["r²SCAN+U relaxation in a fixed cell, 9 runs (16 atoms, 224 k-points, spin-polarised): from 41 s (1 step) to 2.7 min (6 steps) on 16 vCPUs (AMD EPYC), summing to 17 min.", "r²SCAN+U single point with band energies, 3 runs (16 atoms, 224 k-points, spin-polarised): from 46 s (bands at 91 k-points) to 48 s (bands at 90 k-points) on 16 vCPUs (AMD EPYC), summing to 2.4 min.", "Together these used 5.2 vCPU-hours."]}}